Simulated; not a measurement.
{"formula": "K2Hg2IrO6", "space_group": "C2/m", "property": "band gap", "method": {"name": "HSE06, without phonons or spin–orbit coupling", "program": "dft", "known_error": "In our one test on a magnet of a 4d or 5d metal HSE06's gap was about 2 eV wider than the measured one, and in 44 magnetic insulators of 3d metals it missed by 0.7 eV on average."}, "notes": ["Whether the gap is direct is judged in the zone of the magnetic cell, which is twice as large as the crystal's primitive cell and folds its bands.", "Spin–orbit coupling, which is left out, may change this gap.", "The remaining notes are on the crystal's structure and ground state.", "The magnetic orders were compared without spin–orbit coupling, which is strong on Ir, and can change which is lowest.", "r²SCAN can choose the wrong magnetic order, or give one to a crystal that really has none."], "values": {"band_gap_eV": 2.08, "gap_type": "indirect, but nearly direct", "least_direct_gap_eV": 2.11, "band_gap_with_spin_orbit_eV": null}, "structure": {"cell": {"a": 6.453, "b": 11.115, "c": 5.862, "beta": 92.29}, "sites": [["K", "4g", 0, 0.3408, 0], ["Hg", "4h", 0, 0.1362, 0.5], ["Ir", "2a", 0, 0, 0], ["O", "4i", 0.2283, 0, 0.8148], ["O", "8j", 0.1287, 0.1286, 0.1931]], "relaxed_in": "r²SCAN", "starting_structure": "a calculated one from the Alexandria database"}, "ground_state": {"method": "r²SCAN", "program": "dft", "energy_above_hull_meV_per_atom": 36, "band_gap_eV": 0.88, "band_gap_with_spin_orbit_eV": 0.74, "magnetic_order": "antiferromagnetic"}, "notes_on_the_results": {"notes": ["HSE06 with spin–orbit coupling isn't set up here for magnets. The change that the coupling makes in r²SCAN would leave a gap of 1.94 eV, but what it does to this partly filled shell there needn't hold in HSE06."]}, "run_times": {"this_property": ["HSE06 single point with band energies (22 atoms, 18 k-points, bands at 5 k-points, spin-polarised): 1.7 min on 16 vCPUs (Intel Xeon)."]}}